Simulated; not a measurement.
{"formula": "Mg6GeO8", "space_group": "Fm-3m", "property": "point defect", "of": {"defect": "N on O's site", "site": ["O", "24e", 0.2274, 0, 0]}, "method": {"name": "r²SCAN supercell at one k-point, searched from several starting structures in PBEsol, corrected for its size, and set against HSE06's band edges", "program": "VASP 6.6.1, with our DFT code for the band edges and the permittivity, and pydefect 0.10.1 for the correction", "known_error": "Twenty-four acceptors' levels were 0.26 eV from measured ones on average, and mostly too deep; formation energies were 0.5 eV off for Schottky and Frenkel pairs, nearly all in halides, and a like calculation of neutral oxygen vacancies was 0.8 eV off."}, "notes": ["N₂ and O₂ are taken as no richer than at 1000 K and 1 bar, and all else is at 0 K.", "The remaining notes are on the crystal's structure and ground state.", "The gap in r²SCAN is typically 20 to 30% too narrow, by our tests."], "structure": {"cell": {"a": 8.386}, "sites": [["Mg", "24d", 0, 0.25, 0.25], ["Ge", "4a", 0, 0, 0], ["O", "8c", 0.25, 0.25, 0.25], ["O", "24e", 0.2274, 0, 0]], "relaxed_in": "r²SCAN", "starting_structure": "a calculated one from the Alexandria database"}, "values": {"host_band_gap_eV": 6.18, "stable_charges": [2, 1, 0, -1], "transition_levels": [{"charges": "+2/+1", "above_valence_band_eV": 0.54, "below_conduction_band_eV": 5.65}, {"charges": "+1/0", "above_valence_band_eV": 1.45, "below_conduction_band_eV": 4.74}, {"charges": "0/-1", "above_valence_band_eV": 2.71, "below_conduction_band_eV": 3.47}], "formation_energy_with_fermi_level_at_valence_band_top_eV": {"+3": 1.84, "+2": 1.7, "+1": 2.23, "0": 3.68, "-1": 6.39}, "formation_energy_with_fermi_level_in_mid_gap_eV": 3.3, "growth_for_these_energies": {"favours_the_defect": "most", "chemical_potentials_from_elements_at_0_K_eV": {"N": -1.03, "O": -3.04}, "in_equilibrium_with": ["the phases into which the crystal would decompose, in its place", "elemental Ge", "N₂ gas at 1000 K and 1 bar", "solid MgO from the Materials Project"]}, "unpaired_electrons": {"+2": 3, "+1": 2, "0": 1, "-1": 0}, "capture_of_a_carrier": {"charge_before": 0, "captures": "electron", "zero_phonon_line_eV": 3.47, "relaxation_energy_eV": 1.35, "mean_phonon_energy_meV": 70, "huang_rhys_factor": 19.2, "classical_barrier_to_nonradiative_capture_eV": 0.83, "emission_peak_if_radiative_eV": 2.12, "emission_width_at_300_K_eV": 0.78}}, "ground_state": {"method": "r²SCAN", "program": "our DFT code", "energy_above_hull_meV_per_atom": 11, "magnetic_order": "none"}, "notes_on_the_results": {"notes": ["Charges from +3 to −1 were calculated, in a supercell of 90 atoms whose images lie 10.3 Å apart. There, at one mean-value k-point, away from Γ, VASP relaxed 18 defect structures with PBEsol, and then, with r²SCAN, the best at each charge that the defect held. A relaxation stops, often at its first step in the second functional, once it is predicted to gain under 4 meV more in the first or 8 meV in the second, and that gain is counted. One that runs out of steps may have up to 50 meV left. The size correction (after Kumagai and Oba) uses a static permittivity of 8.7. Of two sites it is on the one that is lowest at a charge of −1, by 0.37 eV in PBEsol. Its other charges were started only there, and on another site its levels may differ.", "Aligned by the mean electrostatic potential, HSE06's valence-band top lies 0.83 eV below r²SCAN's, and its conduction-band bottom 0.21 eV above r²SCAN's, whose gap is 5.15 eV with the supercell's settings. Unless it is said below, a deep level stays put while those edges move, so its depth changes by that edge's shift.", "At a charge of −1, it has 1 Ge at 1.85 Å and 4 Mg at 2.07 Å, where O had 1 Ge at 1.91 Å and 4 Mg at 2.11 Å. At a charge of 0, with one unpaired electron and 72% of the atoms' spin on one N, it has 1 Ge at 1.93 Å and 4 Mg at 2.16 Å, where O had 1 Ge at 1.91 Å and 4 Mg at 2.11 Å. At a charge of +1, with two unpaired electrons and 67% of the atoms' spin on one N, it has 1 Ge at 2.02 Å and 4 Mg at 2.17 to 2.30 Å, where O had 1 Ge at 1.91 Å and 4 Mg at 2.11 Å. At a charge of +2, with three unpaired electrons and 70% of the atoms' spin on one N, it has 4 Mg at 2.35 Å and 4 O at 2.72 Å, where O had 1 Ge at 1.91 Å and 4 Mg at 2.11 Å (of which 1 Ge is now 2.89 Å away), and lies 0.8 Å off the site.", "At a charge of +3 it or the atoms near it can rearrange, but the best such structure that was found misses being stable by 0.14 eV where it comes nearest: it has 1 O at 1.27 Å, 1 Ge at 1.91 Å and 1 Mg at 1.97 Å, where O had 1 Ge at 1.91 Å and 4 Mg at 2.11 Å (of which 3 Mg are now 3.17 to 4.16 Å away), and lies 2.1 Å off the site.", "These energies put the crystal 11 meV per atom above its competing phases of other formulas, which is within the functional's error, so it is taken as level with them, which narrows the chemical potentials' range or fixes them.", "At a charge of 0 the defect can capture an electron from the conduction-band bottom, which frees 3.47 eV. The atoms then move, by 1.5 amu^½ Å in mass-weighted distance, and give 1.35 eV to phonons, so the emission peaks at 2.12 eV. Of that relaxation, 0.45 eV is the correction for the cell's size, mostly for the ions' polarisation beyond it. The motion and its forces are only those within the cell. By the forces that set off that motion, the phonons' mean energy is 70 meV, and so the Huang–Rhys factor is 19. That makes the band 0.73 eV wide at half its height in the cold, and 0.78 eV at 300 K. The two states' parabolas cross 0.83 eV up, which is the classical barrier to capture without light. Any error in HSE06's gap passes into these energies. Stiff modes rule the phonons' mean energy, so the Huang–Rhys factor is a lower bound. In our tests in GaN, this method's emission peaks were 0.15 to 0.9 eV too low.", "The size correction reaches 2.2 eV, so the energy at a charge of +3 is less sure. The level (+2/+1) lies inside r²SCAN's own valence band, and would leave the gap if it moved with that edge to HSE06's. By this method, the last hole at a charge of +2 is bound hardly more deeply, if at all, than one that traps itself in the perfect crystal, which gains 0.73 eV with its self-interaction avoided. So it may belong or pass to the host, and that charge may not be stable. Each charge's spin was chosen in PBEsol, at a k-point that splits degenerate levels, so a higher one may be the true one. Only the nearest neighbours are listed, so longer bonds may be left out. HSE06 often makes so wide a gap too narrow, by a few tenths of an eV or, in the widest, by over 2 eV, so levels may lie further from one edge or both than is given, and one just inside the true gap may be missed. The edges' error also passes into the formation energies of charged states, and of those with a shallow or localised carrier."]}, "run_times": {"this_property": ["Our DFT code, r²SCAN single point (15 atoms, 4×4×4 k-mesh): 4 s on 4 vCPUs (AMD EPYC).", "Our DFT code, HSE06 single point with band energies (15 atoms, 4×4×4 k-mesh, bands at 1 k-point): 19 s on 16 vCPUs (AMD EPYC).", "Our DFT code, r²SCAN single point with band energies (15 atoms, 5×5×5 k-mesh, bands at 4 k-points): 4 s on 4 vCPUs (AMD EPYC).", "Our DFT code, r²SCAN DFPT Γ-point phonons, permittivity and Born charges with their ground state (15 atoms, 4×4×4 k-mesh, further k-points of its own for the field's response): 16 s on 16 vCPUs (AMD EPYC).", "pydefect, finite-size charge corrections, 22 runs: 2 to 4 s each on 4 vCPUs (AMD EPYC), summing to 65 s.", "Its runs, timed or not, include those on the perfect crystal, and any on an element, but not those behind its hull of competing phases."]}}